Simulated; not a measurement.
{"formula": "Sr6Ca5", "space_group": "Immm", "property": "orbital make-up of the electronic states", "method": {"name": "r²SCAN, with Löwdin's projections of the states", "program": "our DFT code", "known_error": "In our tests on 61 crystals, our DFT code and VASP agreed within 0.05 eV on a centre and 1 point on a share nine times in ten, but another choice of orbitals often changes a share by 10 to 60% of itself, and typically moves a centre by 0.1 eV, or by 0.3 for an early metal's d and 0.7 for a metal's p."}, "notes": ["Our DFT code projects the states on free atoms' orbitals, made orthogonal by Löwdin's method, and our own script averages over energy, so counts and shares are approximate.", "Densities of states are of both spins, and are converged to about 5%, except beside narrow peaks and in dips. Those at the Fermi level are averaged over about 0.1 eV, so beside a steep edge they take in its tail.", "The rest of the states lies in shells that aren't named, such as most elements' outer s, or in no orbital, as between the atoms. Most metals' empty p shells aren't projected on, so their neighbours' counts and shares take in part of that weight.", "The empty d shells of Sr and Ca are projected on for the shares, and not for the counts.", "The d shells of Sr and Ca are wide enough to take in part of the neighbours' states, so their weight at the Fermi level can be too high."], "caution": "The crystal's structure or ground state is in some doubt; see the notes after the results.", "values": {"states_at_the_fermi_level_per_eV_per_atom": 1.08, "mean_states_per_eV_per_atom_in_ranges_from_the_fermi_level": {"−1.5 to 0 eV": 0.84, "−0.3 to 0 eV": 1.05, "0 to 0.3 eV": 1.12, "0 to 1.5 eV": 1.54}, "shares_at_the_fermi_level_percent": {"Sr 4d": 46, "Ca 3d": 29, "the rest": 25}, "states_at_the_fermi_level_per_eV_per_atom_of_its_element": {"Sr 4d": 0.91, "Ca 3d": 0.69}}, "structure": {"cell": {"a": 6.565, "b": 10.871, "c": 15.797}, "sites": [["Sr", "4g", 0, 0.3102, 0], ["Sr", "8l", 0, 0.1948, 0.3495], ["Ca", "2b", 0, 0.5, 0.5], ["Ca", "4i", 0, 0, 0.1315], ["Ca", "4j", 0.5, 0, 0.2735]], "relaxed_in": "r²SCAN", "starting_structure": "a calculated one from the Alexandria database"}, "ground_state": {"method": "r²SCAN", "program": "our DFT code", "energy_above_hull_meV_per_atom": 88, "magnetic_order": "antiferromagnetic"}, "notes_on_the_results": {"notes": ["This analysis names no shell of its elements.", "Within 1.5 eV of the Fermi level the density of states, per eV and atom and averaged over about 0.1 eV, is highest (1.91) at +1.10 eV. Within 1.5 eV of the Fermi level it is lowest (0.60) at −1.40 eV.", "The remaining notes are on the crystal's structure and ground state.", "The crystal's relaxation began in space group C2/m with 11 atoms in the primitive cell, and ended within 0.03 Å of the higher symmetry of space group Immm.", "Only some starts reach its moments, and DFT often gives such a metal moments that the real one lacks, so this one's may not be real."]}, "run_times": {"this_property": ["Our DFT code, r²SCAN single point with density of states, 2 runs (22 atoms, 72 k-points, 300-point k-mesh for the density of states, spin-polarised): 9.5 to 32 min each on 16 vCPUs (AMD EPYC)."]}}